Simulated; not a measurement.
{"formula": "PtSnSb", "space_group": "P2/m", "property": "relaxed structure and formation energy", "method": {"name": "r²SCAN", "program": "our DFT code", "known_error": "On compounds other than oxides and halides in our tests, it missed measured formation enthalpies by 0.06 eV per atom and volumes by 1.6% on average. Its competing phases and elements may have used any of our builds. Put on one zero, their energies agreed within 0.13 meV per atom in nine of ten, but about one magnetic run in fifty ended in another state."}, "notes": ["A learned potential took the relaxation's first steps, and DFT finished it. No distortion of lower symmetry was looked for, except any that an order of spins or orbitals brings, so the crystal may be unstable against one.", "The values with spin–orbit coupling rest on a further run, with no atom moved. All the others leave it out. In our tests on six compounds, our DFT code and VASP differed by 0.01 eV per atom on average in the coupling's effect on the formation energy.", "The hull is built from a list of measured and predicted phases of these elements, in the same method. Most of those were relaxed by a learned potential and then loosely by DFT, which in a few left the potential's cell as it was.", "In our tests the cohesive energies of 22 transition metals missed by 0.4 eV per atom on average, and a compound carries its elements' errors in proportion.", "The states at the Fermi level are averaged over about 0.1 eV.", "A label such as Pt1 counts that element's sites, in the structure's order.", "The formation energy is relative to fcc Pt, grey Sn and rhombohedral Sb.", "The relaxed crystal is itself among the listed phases, one from the Materials Project.", "r²SCAN puts grey tin, the reference for Sn, about 0.1 eV per atom too far below white tin, the metal (against the real difference in Mehl et al., arXiv:2010.07168). So a metal's formation energy can be about 0.1 eV too high for each Sn atom, as our fit to measured intermetallics also finds, with a wide scatter. That changes its energy above the hull only where elemental Sn is a competing phase."], "structure": {"cell": {"a": 5.43, "b": 3.938, "c": 6.654, "beta": 91.63}, "sites": [["Pt", "1a", 0, 0, 0], ["Pt", "1h", 0.5, 0.5, 0.5], ["Sn", "2m", 0.2091, 0, 0.6381], ["Sb", "2n", 0.2947, 0.5, 0.1335]], "relaxed_in": "r²SCAN", "before_relaxation": {"source": "a calculated one from the Materials Project", "space_group": "P2/m", "cell": {"a": 5.398, "b": 3.947, "c": 6.673, "beta": 91.75}, "sites": [["Pt", "1a", 0, 0, 0], ["Pt", "1h", 0.5, 0.5, 0.5], ["Sn", "2m", 0.2084, 0, 0.6392], ["Sb", "2n", 0.2942, 0.5, 0.1337]]}}, "values": {"formation_energy_eV_per_atom": -0.467, "energy_above_hull_meV_per_atom": 22, "cohesive_energy_eV_per_atom": 4.3, "band_gap_eV": 0.0, "states_at_fermi_level_per_eV_per_atom": 0.46, "unenhanced_sommerfeld_coefficient_mJ_per_K2_per_mol_of_atoms": 1.08, "density_g_per_cm3": 10.17, "volume_Å3_per_atom": 23.71, "magnetic_order": "none", "formation_energy_with_spin_orbit_eV_per_atom": -0.453, "band_gap_with_spin_orbit_eV": 0.0, "states_at_fermi_level_with_spin_orbit_per_eV_per_atom": 0.46, "dimensions_of_bonding": 3, "is_polar": false, "nearest_neighbours_Å": {"Pt–Sb": 2.65, "Pt–Sn": 2.69}, "neighbours": {"Pt1": "4 Sb at 2.67 Å and 2 Sn at 2.69 Å", "Pt2": "2 Sb at 2.65 Å and 4 Sn at 2.70 Å", "Sn": "3 Pt (1 at 2.69 and 2 at 2.70 Å) and 1 Sn at 2.88 Å", "Sb": "3 Pt (1 at 2.65 and 2 at 2.67 Å) and 1 Sb at 2.89 Å"}, "shortest_distances_of_other_pairs_Å": {"Sn–Sb": 3.63, "Pt–Pt": 3.94}, "lowest_mixture_of_other_formulas": [{"formula": "Pt3SnSb5", "space_group": "P2/m", "share_of_atoms": 0.6, "formation_energy_eV_per_atom": -0.521, "structure_is_by_analogy": true}, {"formula": "PtSn2", "space_group": "Fm-3m", "share_of_atoms": 0.4, "formation_energy_eV_per_atom": -0.438, "structure_is_from": "the Materials Project"}], "energy_above_that_mixture_meV_per_atom": 21}, "notes_on_the_results": {"notes": ["The crystal lies 22 meV per atom above another structure of this formula, one from Alexandria in space group P2_1/c. That structure has a formation energy of −0.489 eV per atom and 23.6 Å³ per atom, and is listed with 12 atoms in its primitive cell. On its own mesh of k-points, that structure's gap is zero in r²SCAN.", "No lower state came from starting with parallel or opposed spins."]}, "run_times": {"relaxation_and_ground_state": ["Our DFT code, r²SCAN single point, 11 runs: from 9 s (6 atoms, 240 k-points, spin-polarised, light settings) to 39 s (12 atoms, 120 k-points, spin-polarised, light settings) on 4 vCPUs, summing to 3.6 min.", "Our DFT code, r²SCAN single point (6 atoms, 240 k-points, spin-polarised, light settings): 5 s on 16 vCPUs (AMD EPYC).", "Our DFT code, r²SCAN relaxation (6 atoms, 280 k-points, 5 steps): 14 s on 4 vCPUs (Intel Xeon 6975P-C).", "Our DFT code, r²SCAN relaxation (6 atoms, 630 k-points, 6 steps): 14 s on 16 vCPUs (AMD EPYC).", "Our DFT code, r²SCAN single point with band energies (6 atoms, 300 k-points, bands at 427 k-points): 24 s on 4 vCPUs (AMD EPYC 9R45).", "Our DFT code, r²SCAN single point with density of states (6 atoms, 144 k-points, 1,152-point k-mesh for the density of states): 16 s on 4 vCPUs (AMD EPYC).", "Our DFT code, r²SCAN+SOC single point with density of states (6 atoms, 144 k-points, 1,152-point k-mesh for the density of states): 4 s on one H100 GPU.", "Together these used 23 vCPU-minutes and 4 s of an H100."]}}